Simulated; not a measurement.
{"formula": "SrMg4Si2", "space_group": "P4_2/mnm", "property": "Bader charges", "method": {"name": "r²SCAN, with Bader's analysis of the density", "program": "our DFT code", "known_error": "In our tests on over 100 crystals, our DFT code's and VASP's mean charges of an element differed by 0.01 e in the median, and by about 0.3 e at most, in perchlorates, where our DFT code's match a calculation with all the electrons."}, "notes": ["A Bader charge is not an oxidation state: in a salt it's usually smaller, and in an alloy it also counts how the atoms share the space.", "Our own script averages the atoms' charges, and gives any maximum of the density on a bond between two like atoms of a non-metal or metalloid to those atoms.", "Electrons between the atoms, as in an electride, count as an atom's unless the density has a maximum there."], "caution": "Some of these results are doubtful; see the notes after them.", "values": {"mean_charges_e": {"Sr": 1.36, "Mg": null, "Si": -3.05}, "mean_basin_volumes_Å3": {"Sr": 20.5, "Mg": 9.2, "Si": 47.6}, "electrons_outside_the_atoms_per_formula_unit": null}, "structure": {"cell": {"a": 8.545, "c": 4.325}, "sites": [["Sr", "2a", 0, 0, 0], ["Mg", "8i", 0.1652, 0.5881, 0], ["Si", "4f", 0.2861, 0.2861, 0]], "relaxed_in": "r²SCAN", "starting_structure": "a calculated one from the Alexandria database"}, "ground_state": {"method": "r²SCAN", "program": "our DFT code", "energy_above_hull_meV_per_atom": 33, "magnetic_order": "none"}, "notes_on_the_results": {"notes": ["The density has maxima away from the nuclei, whose 0.54 electrons per formula unit belong to no atom.", "Some are so faint that a small change of the density could remove them. Mg has +1.32 e with them and about +1.19 without, so its charge is not settled.", "The basins leave out 3% of the cell, where the density is under 0.001 electrons per bohr³ or belongs to no atom."]}, "run_times": {"this_property": ["Our DFT code, r²SCAN single point with Bader charges (14 atoms, 256 k-points): 41 s on 4 vCPUs (AMD EPYC)."]}}